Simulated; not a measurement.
{"formula": "PuSbTe", "space_group": "P4/nmm", "property": "relaxed structure and formation energy", "method": {"name": "r²SCAN+rVV10", "program": "dft", "known_error": "On compounds of Pa to Cm in our tests, with or without rVV10, it missed over 50 measured formation enthalpies by 0.07 to 0.08 eV per atom and 147 volumes by 2.2% on average."}, "notes": ["A learned potential took the relaxation's first steps, and DFT finished it. No distortion of lower symmetry was looked for, except any that an order of spins or orbitals brings, so the crystal may be unstable against one.", "The values with spin–orbit coupling rest on a further run, with no atom moved and the spins started along c. All the others leave it out. With Pa to Cm we haven't tested the coupling's effect on the formation energy against measurement, and it can differ much between functionals and between programs.", "The hull is built from a list of measured and predicted phases of these elements, in the same method. Most of those were relaxed by a learned potential and then loosely by DFT, which in a few left the potential's cell as it was.", "In our tests the cohesive energies of Th to Cm missed by up to 1 eV per atom.", "The density takes Pu's mass number as 244.", "The states at the Fermi level are averaged over about 0.1 eV.", "Our list of phases has no other structure of this formula, so none was compared.", "A partly filled 5f shell has several states in r²SCAN, and a calculation can end in one that is up to 0.1 eV per atom above the lowest, with another gap and another ranking of the magnetic orders. In our tests, r²SCAN's volumes for metals with moments on plutonium ran from 6% too small to 10% too large.", "The moments on plutonium are the spins alone, without the orbital moment, which opposes the spin and is usually as large or larger. The real moments on plutonium, and their order, may be quite different, and in many such metals they vanish. With five 5f electrons plutonium's real moment is about 1 μB at most, and with six it is zero, so a larger spin here doesn't mean a larger real moment.", "Plutonium has no stable isotope, so this crystal is radioactive.", "r²SCAN+rVV10 can give a metal moments that are too large, or that the real one lacks, and can choose the wrong order."], "caution": "Some of these results are doubtful; see the notes after them.", "values": {"formation_energy_eV_per_atom": -1.137, "energy_above_hull_meV_per_atom": 0, "cohesive_energy_eV_per_atom": 4.14, "band_gap_eV": 0.0, "states_at_fermi_level_per_eV_per_atom": 0.17, "unenhanced_sommerfeld_coefficient_mJ_per_K2_per_mol_of_atoms": 0.4, "density_g_per_cm3": 9.52, "volume_Å3_per_atom": 28.68, "magnetic_order": "antiferromagnetic", "kind_of_order_is_decided_in_this_method": true, "net_moment_μB_per_formula_unit": 0.0, "formation_energy_with_spin_orbit_eV_per_atom": -1.115, "band_gap_with_spin_orbit_eV": 0.0, "states_at_fermi_level_with_spin_orbit_per_eV_per_atom": 0.15, "dimensions_of_bonding": 3, "is_polar": false, "nearest_neighbours_Å": {"Sb–Sb": 3.06, "Pu–Te": 3.16}, "neighbours": {"Pu": "5 Te (4 at 3.16 and 1 at 3.27 Å) and 4 Sb at 3.35 Å", "Sb": "4 Sb at 3.06 Å and 4 Pu at 3.35 Å", "Te": "5 Pu (4 at 3.16 and 1 at 3.27 Å) [TePu₅ square pyramid]"}, "lowest_mixture_of_other_formulas": [{"formula": "Pu3Te4", "space_group": "I-43d", "share_of_atoms": 0.583, "formation_energy_eV_per_atom": -1.486, "structure_is_by_analogy": true}, {"formula": "PuSb2", "space_group": "Cmce", "share_of_atoms": 0.25, "formation_energy_eV_per_atom": -0.715, "structure_is_from": "the Materials Project"}, {"formula": "Sb", "share_of_atoms": 0.167}], "energy_above_that_mixture_meV_per_atom": -92}, "structure": {"origin_choice": 2, "cell": {"a": 4.324, "c": 9.202}, "sites": [["Pu", "2c", 0.25, 0.25, 0.2778], ["Sb", "2a", 0.75, 0.25, 0], ["Te", "2c", 0.25, 0.25, 0.6337]], "relaxed_in": "r²SCAN+rVV10", "before_relaxation": {"source": "a calculated one from the Materials Project", "space_group": "P4/nmm", "origin_choice": 2, "cell": {"a": 4.341, "c": 9.221}, "sites": [["Pu", "2c", 0.25, 0.25, 0.2749], ["Sb", "2a", 0.75, 0.25, 0], ["Te", "2c", 0.25, 0.25, 0.6332]]}}, "notes_on_the_results": {"notes": ["Through its 5 Te, Pu shares edges with 8 Pu, and corners with 4 Pu (Pu–Te–Pu 150°). That count leaves out Sb.", "The formation energy is relative to distorted δ-Pu (not its usual form, antiferromagnetic in r²SCAN+rVV10, unlike the real metal), rhombohedral Sb and trigonal Te.", "The relaxed crystal is itself among the listed phases, one from the Materials Project, and the Materials Project or the COD lists a sample in its space group.", "It has no gap, as the valence and conduction bands overlap, by at least 0.28 eV. DFT can miss strong correlation in the 5f bands of plutonium, so the real states at the Fermi level may be quite different.", "With spin–orbit coupling it has no gap, as the valence and conduction bands overlap by at least 0.12 eV. Without it there is none, as they overlap by at least 0.28 eV. The two overlaps come from different k-points, so a change in them needn't all be the coupling's."]}, "run_times": {"relaxation_and_ground_state": ["r²SCAN+rVV10 single point, 7 runs (spin-polarised): from 17 s (6 atoms, 192 k-points, light settings) to 39 s (6 atoms, 512 k-points) on 4 vCPUs (AMD EPYC), summing to 3.4 min.", "r²SCAN+rVV10 single point, 3 runs (12 atoms, spin-polarised): from 16 s (96 k-points, light settings) to 42 s (256 k-points) on 16 vCPUs (AMD EPYC), summing to 88 s.", "r²SCAN+rVV10 relaxation, 3 runs (spin-polarised): from 47 s (6 atoms, 512 k-points, 4 steps) to 75 s (12 atoms, 256 k-points, 4 steps) on 16 vCPUs (AMD EPYC), summing to 2.9 min.", "r²SCAN+rVV10 single point with band energies, 4 runs (12 atoms, 256 k-points, spin-polarised): from 24 s (bands at 7 k-points) to 79 s (bands at 243 k-points) on 16 vCPUs (AMD EPYC), summing to 2.9 min.", "r²SCAN+rVV10 single point with density of states (12 atoms, 50 k-points, 400-point k-mesh for the density of states, spin-polarised): 22 s on 16 vCPUs (AMD EPYC).", "r²SCAN+rVV10+SOC single point with density of states (12 atoms, 50 k-points, 400-point k-mesh for the density of states): 4.2 min on 16 vCPUs (AMD EPYC).", "r²SCAN+rVV10+SOC single point with band energies (12 atoms, 50 k-points, bands at 12 k-points): 2.8 min on 16 vCPUs (AMD EPYC).", "Together these used 4.1 vCPU-hours."]}}